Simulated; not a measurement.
{"formula": "Na2ZrS3", "space_group": "C2/m", "property": "refractive index and optical absorption", "method": {"name": "r²SCAN by independent particles, moved to HSE06's gap, without excitons, local fields, phonons or spin–orbit coupling", "program": "dft", "known_error": "In our tests on 54 crystals with direct gaps over 1.2 eV, it missed the refractive index measured below the gap by 3% on average, while Abbe numbers were about a quarter too high, and absorption near the edge was often only half the measured."}, "notes": ["The onsets share the error of HSE06's gap. In our tests on 150 semiconductors to which it gave 1 to 4 eV, HSE06 missed the measured gap by 0.3 eV on average, and was up to about 1 eV too narrow in ionic ones.", "Coordinates of k are in the reciprocal axes of the conventional cell.", "The remaining notes are on the crystal's structure and ground state.", "The gap in r²SCAN is typically 20 to 30% too narrow, by our tests."], "values": {"refractive_index_at_long_wavelengths": 2.39, "electronic_permittivity": 5.72, "refractive_index_at_589_nm": 2.59, "refractive_index_at_589_nm_by_polarisation": {"perpendicular to the ab plane": 2.46, "along b": 2.64, "along a": 2.67}, "birefringence_at_long_wavelengths": 0.141, "birefringence_at_589_nm": 0.208, "abbe_number": 8.0, "onset_of_direct_absorption_at_1_per_μm_eV": 3.14, "onset_above_band_gap_eV": 0.43, "onset_of_direct_absorption_at_10_per_μm_eV": 3.25, "direct_absorption_at_589_nm_per_μm": 0, "efficiency_of_an_ideal_solar_cell_0.5_μm_thick_by_direct_absorption_percent": 2.9}, "structure": {"cell": {"a": 6.661, "b": 11.546, "c": 6.934, "beta": 108.94}, "sites": [["Na", "2a", 0, 0, 0], ["Na", "2d", 0, 0.5, 0.5], ["Na", "4g", 0, 0.3419, 0], ["Zr", "4h", 0, 0.1682, 0.5], ["S", "4i", 0.214, 0, 0.7224], ["S", "8j", 0.2442, 0.1807, 0.2771]], "relaxed_in": "r²SCAN", "starting_structure": "a calculated one from the Materials Project"}, "ground_state": {"method": "r²SCAN", "program": "dft", "energy_above_hull_meV_per_atom": 0, "magnetic_order": "none"}, "notes_on_the_results": {"notes": ["Every transition is moved up by 0.56 eV, which makes the least direct gap 2.86 eV, as in HSE06. The band gap in HSE06 is 2.71 eV, and without phonons nothing is absorbed between the two.", "The transition across r²SCAN's least direct gap, at the zone-boundary point k = (0, 1, 0), is forbidden or nearly so: its Kane energy 2|p|²/m is under 0.01 eV. The first transition at that point whose mean Kane energy is 1 eV or more lies 0.35 eV higher.", "The polarisations' onsets lie close together: their spread, from where one reaches 1 per μm to where all do, is 0.03 eV.", "Up to 10 eV, the mean ε₂, smoothed by 0.1 eV, has peaks of 7.0 at 3.5 eV, 9.7 at 4.0 eV, 9.0 at 6.2 eV and 5.1 at 8.8 eV.", "Sunlight (AM1.5G) offers 3.9 mA/cm² above the band gap of 2.71 eV, of which a film 500 nm thick on a mirror, with no reflection at its front, absorbs 1.3 by direct transitions. With only the radiative loss of a perfect absorber with that gap, a film's efficiency would be 2.9%."]}, "run_times": {"this_property": ["HSE06 single point with band energies (12 atoms, 36 k-points, bands at 4 k-points): 9 s on 16 vCPUs (AMD EPYC).", "r²SCAN single point with independent-particle optics (12 atoms, 80 k-points, 107 bands, k·p interpolation between the k-points): 98 s on 4 vCPUs (Intel Xeon).", "r²SCAN single point with independent-particle optics (12 atoms, 80 k-points, 1 k-point for the optics, 30 empty bands): 23 s on 4 vCPUs (Intel Xeon).", "Together these used 10 vCPU-minutes."]}}